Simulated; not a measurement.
{"formula": "NiO", "space_group": "Fm-3m", "property": "the electronic and static permittivities, Born charges and optical vibrations at Γ", "method": {"name": "the dielectric response, starting from the crystal as relaxed in r²SCAN+D3", "program": "our DFT code", "run_in": "r²SCAN+D3, with HSE06's ε∞", "as_run": ["Our DFT code calculated the vibrations at Γ and the Born charges in r²SCAN+D3, from the forces and the Berry phases with atoms moved, for the relaxed crystal, in its magnetic order and averaged over that order's domains. Perturbation theory here doesn't take that functional with spin, so the electronic permittivity is HSE06's, on the same structure. In our tests HSE06's electronic permittivity was 5% below the measured one in MnO, and 7 to 25% below PBEsol+U's in four oxides."], "by_quantity": ["birefringence: HSE06, on the structure from r²SCAN+D3, of the electrons alone, at long wavelengths; in size", "electronic permittivity: HSE06, on the structure from r²SCAN+D3", "refractive index: HSE06, on the structure from r²SCAN+D3, of the electrons alone, at long wavelengths"], "in_general": "Perturbation theory gives the electronic permittivity and, except in most magnets, the Born charges. Where it can't take the ground state's functional, another stands in. Harmonic vibrations give the ions' part. Against measurements, r²SCAN's electronic permittivity was typically 5% off (HSE06's 2%), at worst 31% high or 66% low, and the top frequency 3%. Across 120 crystals, r²SCAN's static permittivity was typically 4% off below 20, and 21% above. Our DFT code gives the electrons' response and force constants. A repeat uses VASP. Our own scripts take slopes where runs give only forces or Berry phases, impose symmetry and sum rules, find the modes, and apply Gonze and Lee's formulas."}, "notes": ["Our DFT code calculated the vibrations at Γ and the Born charges in r²SCAN+D3, from the forces and the Berry phases with atoms moved, for the relaxed crystal, in its magnetic order and averaged over that order's domains. Perturbation theory here doesn't take that functional with spin, so the electronic permittivity is HSE06's, on the same structure. In our tests HSE06's electronic permittivity was 5% below the measured one in MnO, and 7 to 25% below PBEsol+U's in four oxides."], "caution": "Some of these results are doubtful; see the notes after them.", "structure": {"cell": {"a": 4.154}, "sites": [["Ni", "4a", 0, 0, 0], ["O", "4b", 0.5, 0.5, 0.5]], "relaxed_in": "r²SCAN+D3", "starting_structure": "a measured one from the Crystallography Open Database"}, "values": {"electronic_permittivity": "5.12 (in HSE06, on the structure from r²SCAN+D3)", "static_permittivity": 12.1, "refractive_index": "2.263 (in HSE06, on the structure from r²SCAN+D3)", "birefringence": "0 (in HSE06, on the structure from r²SCAN+D3)", "lowest_optical_vibration_at_Γ_in_cm⁻¹": "391 (in r²SCAN+D3)", "highest_vibration_at_Γ_without_the_longitudinal_shift_in_cm⁻¹": "391 (in r²SCAN+D3)", "highest_vibration_at_Γ_with_the_longitudinal_shift_in_cm⁻¹": 602}, "notes_on_the_results": {"notes": ["Electronic permittivity ε∞, with the ions held: 5.12. Well below the gap and above the vibrations, the mean gives a refractive index of 2.263.", "Born charges in e, as means over directions: Ni +2.22, O −2.22.", "Static permittivity, with the ions free and the cell held: 12.1. The ions' part comes from the vibration at 391 cm⁻¹, whose kinetic energy is 79% O and 21% Ni.", "Optical vibrations at Γ, without the longitudinal shift, in cm⁻¹: 391* (×3). Those marked * are infrared-active. With the field that a long polar wave brings, the highest frequency in any direction is 602 cm⁻¹.", "For comparison, the crystal was relaxed again and calculated wholly in PBEsol, with a U of 6.2 eV on Ni, without dispersion forces. Its volume there is 1.9% larger. That gives a mean electronic permittivity of 5.80 and a static one of 12.7, with the lowest vibration at 384 cm⁻¹."], "on_the_method": {"caveats": ["D3's coefficients change steeply with this crystal's size, which may have given it a false cell, energy, modulus or magnetic order."]}}, "run_times": {"this_calculation": ["Our DFT code, r²SCAN+D3 finite-difference Γ-point phonons with their ground state (4 atoms, 500 k-points, spin-polarised): 24 s on 16 vCPUs (Intel Xeon).", "Our DFT code, r²SCAN+D3 single point with Berry-phase polarisation, 3 runs (4 atoms, 10×10×10 k-mesh, spin-polarised): 33 to 93 s each on 4 vCPUs (Intel Xeon), summing to 3.6 min.", "Our DFT code, HSE06 single point (4 atoms, 108 k-points, spin-polarised): 9 s on 16 vCPUs (AMD EPYC).", "Our DFT code, HSE06 DFPT permittivity and Born charges with their ground state (4 atoms, 108 k-points, 144-point k-mesh for the field's response in a reduced basis, 48-point k-mesh for the exact exchange in that response, spin-polarised): 96 s on 16 vCPUs (AMD EPYC).", "Our DFT code, PBEsol+U single point, 2 runs (4 atoms, spin-polarised): 5 s (256 k-points) and 7 s (1,323 k-points) on 4 vCPUs (Intel Xeon).", "Our DFT code, PBEsol+U relaxation (4 atoms, 256 k-points, spin-polarised, 5 steps): 18 s on 4 vCPUs (Intel Xeon).", "Our DFT code, PBEsol+U single point with band energies, 2 runs (4 atoms, 1,323 k-points, spin-polarised): 8 s (bands at 155 k-points) and 14 s (bands at 24 k-points) on 4 vCPUs (Intel Xeon).", "Our DFT code, PBEsol+U DFPT Γ-point phonons, permittivity and Born charges with their ground state (4 atoms, 256 k-points, 256-point k-mesh for the field's response in a reduced basis, spin-polarised): 82 s on 4 vCPUs (Intel Xeon).", "Together these used 58 vCPU-minutes."]}}